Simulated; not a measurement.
{"property": "capture of carriers at a defect's level", "host": "zinc-blende GaAs", "formula": "GaAs", "space_group": "F-43m", "defect": "Re on a site of Ga", "symbol": "Re_Ga", "level": "(+1/0)", "series": ["Capture at the levels of Re_Ga in zinc-blende GaAs", "Capture at the (+1/0) level of Re_Ga in zinc-blende GaAs, alone and with a neighbouring defect", "Capture at the (+1/0) level of defects on a site of Ga in zinc-blende GaAs", "Capture at the (+1/0) level of Re on a cation's site, in several hosts"], "method": "Every value is calculated by DFT, and not measured, in our plane-wave PAW DFT code. Each is under its method's name: the screened hybrid HSE06; DD-r²SCAN, which is r²SCAN with a share of 1/ε∞ = 0.086 of unscreened exact exchange; the middle-range hybrid HISS; or plain r²SCAN, whose gap is too narrow. The cell has 216 sites, on r²SCAN's lattice, with one mean-value k-point and smooth cutoffs centred on 330 eV (HSE06 and HISS) and 420 eV (DD-r²SCAN and r²SCAN). The defect's runs and the band edges take large frozen cores for As. Each charge's start came from a search of many sites, shapes and spins in r²SCAN and HSE06. HSE06 relaxed those starts. To find two states that a downhill path joins, one charge's structure is then given the other charge and relaxed. Each method relaxed both states at those spins, and followed each along the line through the minima, with closed shells kept unpolarised. Lower electronic states were searched for at both minima's structures, and not at the other points. The points take a looser SCF tolerance than the default, which moved a test's energy by under 0.2 meV. Where the carrier leaves its orbital on the defect, the difference of the two curves is extended as a straight line. Levels have Kumagai and Oba's correction (Phys. Rev. B 89, 195205), and count from that method's own band edges. The ions beyond the cell are added, as a second vibration that a point charge displaces, to the relaxation energies, Huang–Rhys factors, light, barriers and cross-sections. Cross-sections follow Alkauskas, Yan and Van de Walle (Phys. Rev. B 90, 075202), on each method's anharmonic curves. All take HSE06's electron–phonon coupling with the bands within 26 meV of the edge, uncorrected for the cell's charge, and a point charge's Sommerfeld factor at HSE06's harmonic mean mass. That analysis is by our own code. There is no spin–orbit coupling, dispersion term, vibrational entropy or narrowing of the gap by vibrations.", "lab_check": {"result": "This kind missed most of the marks that were set before it was compared with measurements. Only its levels passed. The figures are HSE06's, mostly for Si, Ge and GaN, and no gate oxide or silicon nitride was checked.", "levels": "Passed in HSE06 and DD-r²SCAN, and missed in the other two. 55 of 57 were found, and missed by 0.13 eV on average (10% of the gap), and by up to 0.67. DD-r²SCAN's missed by 0.13, HISS's by 0.18 and r²SCAN's by 0.28. Differences within a host missed by 0.14 eV, which is 90% of their mean size, though those over 0.2 eV had the right sign in 93% of pairs. The only three in oxides (Ga₂O₃ and ZnO) were all about 0.4 eV too shallow (34 to 71% of their depth). HSE06's gaps of GaN and AlN are 8% too narrow, and the other hybrids' 5 to 16% too wide. Oxides' gaps may be further off.", "relaxation_energies": "Missed. 20 were too large by 0.17 eV on average (53% of the measured mean), as an offset and not a factor, and the other hybrids' were larger still. In GaN about 0.07 eV of that comes from how the measured ones are defined. Changes within a host were good to 28%, and those over 0.1 eV had the right sign in 96% of pairs. Ten phonon energies were 37% too low, largely as they leave out the ions beyond the cell.", "light": "Missed. All 16 energies were too low, by 0.45 eV on average (17%; DD-r²SCAN's missed by 12% and HISS's by 11%) and by up to 1.3 in ZnO, though changes over 0.2 eV within a host all had the right sign. Ten widths in GaN were within 11% on average, but their order was unreliable.", "cross_sections": "Missed badly. 30 of 44 got a value. The 16 that release under three times their relaxation energy were off by a median factor of 10, and by up to 10⁵. The other 14 were off by a median factor of about 6,000, and by up to 10¹⁰ or more, nearly all too low, as were all 7 at attractive centres.", "barriers": "Missed. The cross-sections' own had a value for only 11, which missed by 0.02 eV on average, or as much as their size. Of the 16 classical barriers on the curves, 8 were under 0.1 eV, and the rest were 0.12 to 2.3 eV. So a high barrier or a small cross-section here doesn't show that the real capture is slow."}, "known_error": "A random sample, of 69 levels of 25 defects, was repeated in HSE06 in a cell about twice as large, at one k-point. In gaps over 2 eV the levels moved by 0.3% of the gap on average, the relaxation energies by 1.5% of their mean and the barriers by 5% of theirs. In narrower gaps those were 1.3%, 7% and 27%, the last mostly in a few cases. Cross-sections typically moved under twofold, but at worst by over 10⁵ (in Ge). By the later, fuller set of those repeats, about one in nine distances between the minima, and one in seven Huang–Rhys factors, moved by 10% or more. Searching 26 crossings in all coordinates changed their barriers by about 20% of their mean, and lowered 5 by over 0.1 eV. In a small cell, VASP's HSE06 repeated 172 sums of the two relaxation energies to 0.3% of their mean in the wider gaps, and to 0.5% in the narrower. In one more it ended in another electronic state, and was 55% higher. A barrier that rests on an extended curve is rough. Searching 47 defects again, with three times the random moves, found a state that was over 0.1 eV lower at 5 of their 154 stable charges (3%), all in oxides.", "definitions": "Q is the mass-weighted distance along the straight line from the higher charge's minimum (x = 0) to the lower's (x = 1). A charge's relaxation energy is its energy at the other's structure above its own minimum. Its phonon energy is from the cell's curvature along Q about that minimum, and its Huang–Rhys factor counts the phonons in its relaxation. A barrier on the curves is the least classical energy at which the two states meet, with the carrier at its band's edge. Tunnelling or a crossing off the line can make a real activation energy far lower, and a repulsive centre's field adds to it. Marcus's is (released − λ)²/4λ, for the mean relaxation energy λ, where the two are within twofold. A capture is inverted if it releases more than the final charge's relaxation energy. Light's energies are vertical ones, between the level and that band's edge. They're given where they lie in the gap and both charges keep the carrier on the defect, and don't show that it glows. A width is at half height, for a Gaussian. It takes one vibration along the line for all those in the cell, and so is narrower than they would give wherever soft and stiff ones both take part. A cross-section is for direct capture by many phonons alone, into one final structure, and is the coefficient over √(3kT/m), with the density-of-states mass. It leaves out capture through excited or hydrogen-like states, other vibrations, Auger capture and light, so a real one can be far larger. The carrier is taken to be in its band, though many oxides trap holes by themselves. A host's atom between the sites, with an empty site beside it, has sometimes just swung aside by about 1 Å, with its bonds whole. A small v is a vacancy.", "notes_with_values_in_HSE06_unless_they_name_another_method": ["Some of these results are doubtful; see the notes after them."], "band_gap_eV": {"HSE06": 1.35, "DD-r²SCAN": 1.35, "HISS": 1.72, "r²SCAN": 0.96}, "level_above_valence_band_eV": {"HSE06": 0.27, "DD-r²SCAN": 0.3, "HISS": 0.38, "r²SCAN": 0.14}, "distance_between_the_minima_u½Å": {"HSE06": 1.04, "DD-r²SCAN": 1.01, "HISS": 1.07, "r²SCAN": 0.96}, "longest_move_of_an_atom_Å": {"HSE06": 0.04, "DD-r²SCAN": 0.04, "HISS": 0.04, "r²SCAN": 0.04}, "part_of_each_relaxation_energy_from_ions_beyond_the_cell_eV": 0.01, "states": [{"charge": 1, "net_spin_μB": 1, "structure_in_HSE06": "One Re lies on a 4-fold site of Ga, with 4 As at 2.40 Å.", "relaxation_energy_eV": {"HSE06": 0.07, "DD-r²SCAN": 0.07, "HISS": 0.08, "r²SCAN": 0.06}, "phonon_energy_meV": {"HSE06": 21, "DD-r²SCAN": 21, "HISS": 21, "r²SCAN": 20}, "Huang_Rhys_factor": {"HSE06": 3.1, "DD-r²SCAN": 3.0, "HISS": 3.4, "r²SCAN": 2.7}}, {"charge": 0, "net_spin_μB": 0, "structure_in_HSE06": "One Re lies on a 4-fold site of Ga, with 4 As at 2.40 Å.", "relaxation_energy_eV": {"HSE06": 0.07, "DD-r²SCAN": 0.07, "HISS": 0.08, "r²SCAN": 0.06}, "phonon_energy_meV": {"HSE06": 22, "DD-r²SCAN": 21, "HISS": 22, "r²SCAN": 21}, "Huang_Rhys_factor": {"HSE06": 3.1, "DD-r²SCAN": 3.0, "HISS": 3.4, "r²SCAN": 2.7}}], "electron_capture": {"reaction": "Re_Ga(+1) + e⁻ → Re_Ga(0)", "centre": "attractive", "energy_released_eV": {"HSE06": 1.08, "DD-r²SCAN": 1.04, "HISS": 1.34, "r²SCAN": 0.82}, "barrier_on_the_curves_eV": {"HSE06": "over 2.5", "DD-r²SCAN": "over 2.5", "HISS": "over 2.5", "r²SCAN": 1.94}, "Marcus's_barrier_eV": {"HSE06": "over 2.5", "DD-r²SCAN": "over 2.5", "HISS": "over 2.5", "r²SCAN": 2.27}, "emitted_light_eV": {"HSE06": 1.0, "DD-r²SCAN": 0.97, "HISS": 1.26, "r²SCAN": 0.76}, "its_width_at_0_K_eV": {"HSE06": 0.1, "DD-r²SCAN": 0.1, "HISS": 0.11, "r²SCAN": 0.09}, "absorbed_light_that_frees_the_carrier_eV": {"HSE06": 1.15, "DD-r²SCAN": 1.11, "HISS": 1.42, "r²SCAN": 0.88}, "doubts_on_the_cross_section": "In HSE06 the capture releases over three times its relaxation energy, where one vibration gives far too little, and other routes usually take over. The coupling along the line is very weak, as it is where symmetry forbids it, so other vibrations, or a band just past the edge, may carry the capture. The coupling is that of one of several orbitals of nearly the same energy, so the carrier's own may differ. An attractive centre often captures much faster through its hydrogen-like states.", "direct_multiphonon_cross_section_at_300_K_cm²": {"HSE06": "under 1e-24", "DD-r²SCAN": "under 1e-24", "HISS": "under 1e-24", "r²SCAN": "under 1e-24"}, "in_HSE06": {"coupling_eV_per_u½Å": 0.0003, "coupling_taken_at": "Re_Ga(0)", "Sommerfeld_factor_at_300_K": 3.2}}, "hole_capture": {"reaction": "Re_Ga(0) + h⁺ → Re_Ga(+1)", "centre": "neutral", "energy_released_eV": {"HSE06": 0.27, "DD-r²SCAN": 0.3, "HISS": 0.38, "r²SCAN": 0.14}, "barrier_rests_on_an_extended_curve_in": "DD-r²SCAN, HISS and r²SCAN", "barrier_on_the_curves_eV": {"HSE06": 0.15, "DD-r²SCAN": 0.22, "HISS": 0.31, "r²SCAN": 0.02}, "Marcus's_barrier_eV": {"HSE06": 0.14, "DD-r²SCAN": 0.2, "HISS": 0.28, "r²SCAN": 0.02}, "emitted_light_eV": {"HSE06": 0.2, "DD-r²SCAN": 0.23, "HISS": 0.3, "r²SCAN": 0.08}, "its_width_at_0_K_eV": {"HSE06": 0.1, "DD-r²SCAN": 0.1, "HISS": 0.1}, "absorbed_light_that_frees_the_carrier_eV": {"HSE06": 0.35, "DD-r²SCAN": 0.37, "HISS": 0.46, "r²SCAN": 0.2}, "doubts_on_the_cross_section": "In HSE06 the capture releases over three times its relaxation energy, where one vibration gives far too little, and other routes usually take over. The coupling along the line is very weak, as it is where symmetry forbids it, so other vibrations, or a band just past the edge, may carry the capture.", "direct_multiphonon_cross_section_at_300_K_cm²": {"HSE06": 5.4e-19, "DD-r²SCAN": 1.4e-19, "HISS": 1.9e-20, "r²SCAN": 9.7e-18}, "its_range_among_the_hybrids_in_decades": 1.5, "in_HSE06": {"coupling_eV_per_u½Å": 0.0007, "coupling_taken_at": "Re_Ga(+1)", "Sommerfeld_factor_at_300_K": 1.0, "coefficient_at_300_K_cm³_per_s": 8.3e-12, "cross_section_cm²": {"150 K": 1.7e-19, "450 K": 1.2e-18}, "its_activation_energy_near_300_K_eV": 0.05}}, "agreement_between_methods": {"the_level_lies": {"in the gap's lower half": "HSE06, DD-r²SCAN, HISS and r²SCAN"}, "the_lower_barrier_on_the_curves_is": {"the hole's": "HSE06, DD-r²SCAN, HISS and r²SCAN"}, "the_electron's_capture_is": {"inverted": "HSE06, DD-r²SCAN, HISS and r²SCAN"}, "the_hole's_capture_is": {"inverted": "HSE06, DD-r²SCAN, HISS and r²SCAN"}, "range_of_λ_among_the_hybrids_as_percent_of_its_mean": 14}, "atoms_in_HSE06": {"orbital_that_takes_the_carrier": "By Löwdin's projections at x = 0.5 and one k-point, which can make like atoms differ, it has 65% on Re1 (mostly d), and 3% on the half of the atoms that is furthest from the defect.", "bonds_and_near_distances_that_change_most_Å_from_+1_to_0": ["Ga6–As1 2.517 → 2.477", "As3–Ga1 2.515 → 2.477", "Ga2–As2 2.513 → 2.477", "Ga3–As4 2.513 → 2.477", "Ga4–As1 2.499 → 2.477", "Ga5–As1 2.498 → 2.477"], "columns": "atom | place at x = 0, in Å from the defect's middle | move to x = 1, in Å | moments at x = 0 and 1, in μB | Bader charges likewise", "nearest_atoms": ["Re1 | 0.00 0.00 0.00 | 0.00 0.00 0.00 | 0.74 0.00 | 0.46 0.39", "As1 | -1.38 1.38 -1.39 | -0.01 0.01 0.00 | 0.01 0.00 | -0.67 -0.68", "As2 | 1.38 1.39 1.39 | 0.00 0.00 -0.01 | 0.01 0.00 | -0.66 -0.67", "As3 | 1.38 -1.38 -1.40 | 0.00 0.00 0.01 | 0.01 0.00 | -0.66 -0.67", "As4 | -1.39 -1.38 1.39 | 0.00 0.00 -0.01 | 0.01 0.00 | -0.66 -0.67", "Ga1 | 2.84 -2.84 0.03 | -0.01 0.01 -0.03 | 0.02 0.00 | 0.81 0.80", "Ga2 | 2.84 2.85 -0.04 | -0.01 -0.02 0.03 | 0.02 0.00 | 0.80 0.79", "Ga3 | -2.85 -2.84 -0.05 | 0.02 0.01 0.03 | 0.02 0.00 | 0.80 0.79", "Ga4 | 0.02 2.85 -2.85 | -0.02 -0.01 0.01 | 0.01 0.00 | 0.80 0.80", "Ga5 | -2.85 -0.02 -2.85 | 0.01 0.02 0.01 | 0.00 0.00 | 0.80 0.80", "Ga6 | -2.85 2.85 0.03 | 0.01 -0.01 -0.03 | 0.02 0.00 | 0.81 0.80"]}, "curves_in_HSE06": {"columns": "x | Q in u½Å | the cell's energy in eV above its own minimum, of Re_Ga(+1) | of Re_Ga(0). Brackets mark a point that the curve leaves out, as one charge's electrons are changing their state there or before it, and a dash one that wasn't obtained.", "points": ["-7.38 | -7.65 | 2.582 | 3.486", "-5.29 | -5.49 | 1.384 | 2.054", "-3.38 | -3.50 | 0.586 | 1.036", "-1.59 | -1.65 | 0.134 | 0.376", "0.00 | 0.00 | 0.000 | 0.058", "0.25 | 0.26 | 0.003 | 0.033", "0.50 | 0.52 | 0.014 | 0.015", "0.75 | 0.78 | 0.031 | 0.004", "1.00 | 1.04 | 0.056 | 0.000", "2.54 | 2.63 | 0.375 | 0.146", "4.10 | 4.25 | (0.974) | 0.614", "5.62 | 5.83 | – | 1.414", "7.17 | 7.43 | – | 2.617"]}, "host_crystal": {"primitive_cell_Å": ["2.8340 -2.8341 0.0000", "-2.8340 0.0000 -2.8340", "2.8340 2.8341 0.0000"], "supercell_matrix": [[3, 6, 3], [3, 0, 3], [3, 0, -3]], "nearest_image_Å": 17, "means_over_directions_in_r²SCAN": {"optical_permittivity": 11.67, "static_permittivity": 13.6, "mean_longitudinal_optical_phonon_meV": 36}, "masses_of_one_band_and_valley_in_HSE06": {"electron": {"density_of_states": 0.061, "harmonic_mean": 0.061}, "hole": {"density_of_states": 0.58, "harmonic_mean": 0.13}}}, "notes_on_the_results": {"notes_with_values_in_HSE06_unless_they_name_another_method": ["In this host bonds that should be equal can come out slightly unequal. "]}, "run_times": ["HSE06 relaxation and search for lower electronic states in our DFT code, 3 runs (216 atoms): 45 to 110 s each on one H200.", "HSE06 in our DFT code: both charges' relaxations, the points of both curves, and the searches for lower electronic states (216 atoms): 445 s on one H200.", "HSE06 relaxation of the perfect supercell, and band edges in the primitive cell, in our DFT code (216 atoms): 11 s on one H200.", "HSE06 electron–phonon couplings with the band edges in our DFT code (216 atoms): 247 s on one H200.", "DD-r²SCAN in our DFT code: both charges' relaxations, the points of both curves, and the searches for lower electronic states (216 atoms): 647 s on one H200.", "DD-r²SCAN relaxation of the perfect supercell, and band edges in the primitive cell, in our DFT code (216 atoms): 17 s on one H200.", "HISS in our DFT code: both charges' relaxations, the points of both curves, and the searches for lower electronic states (216 atoms): 689 s on one H200.", "HISS relaxation of the perfect supercell, and band edges in the primitive cell, in our DFT code (216 atoms): 22 s on one H200.", "r²SCAN in our DFT code: both charges' relaxations, the points of both curves, and the searches for lower electronic states (216 atoms): 2,053 s on 32 vCPUs (AMD EPYC).", "r²SCAN relaxation of the perfect supercell, and band edges in the primitive cell, in our DFT code (216 atoms): 30 s on 32 vCPUs (AMD EPYC)."]}